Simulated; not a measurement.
{"film": "amorphous Y₂Si₂O₇", "guest": "Sc", "method": "Plane-wave PAW DFT in our DFT code, at Γ, in fixed periodic cells with one added atom of the guest. Many starts were proposed by a learned potential, and r²SCAN found every structure here, with a cutoff of 330 eV, coarse grids and a held total spin. Energies are single points at those structures, with a free spin and the program's search for lower electronic states, in r²SCAN, r²SCAN+rVV10 and PBEsol at 570 eV, and in HSE06 and DD-PBE0 at 510 eV. (The cutoffs are smooth, and the program's warnings quote their upper ends, 10% higher.) Another method may prefer another site, spin or path than r²SCAN's. DD-PBE0 is PBE0 with 1/ε∞ of exact exchange, here 0.32. A full shell with a wide gap was tested for a magnetic state only in r²SCAN. There is no spin–orbit coupling, and no thermal or zero-point term. A cell's highest filled and lowest empty Kohn–Sham levels are given where they lie at the guest, shifted for its images, which can put them outside the gap.", "cells": "The film is modelled by 5 periodic cells, with no surface, which were chosen from 8 for a low energy and a wide gap. They were quenched from the melt, with springs to keep hot anions from pairing: 5 by the learned potential NEP89, under 1 GPa, at a median of about 9 K/ps. The learned potential PET-MAD-S 1.6 then annealed each briefly and kept whichever of 210 or more local disturbances lowered it, and r²SCAN+rVV10 relaxed it to zero stress. This record uses 2 of them.", "check_against_measurements": "We found no measured energy of solution or charge level to check these against. Ten ions' bonds in silica, two silicate glasses and As₂Se₃ were a mean of 3.7% from those in X-ray absorption, and mostly too long, which missed our mark of 3%. The measured ions have compensating charges nearby, which these lack, and six are in a glass of another composition.", "known_errors": "Cells scatter by a median 0.14 eV, and in 10 trials another seed's first search moved the stablest energy by a mean of 0.15 eV (each about 6% of a typical one), and at worst by 0.65 eV. In cells four times as large, 9 energies at charge +1 moved by a mean of 0.02 eV (about 1%), 16 at +2 by 0.10 eV (2%), and 10 at higher charges by 0.25 eV (5%), and at worst by 0.53 eV. About a tenth of charged sites have a potential that is centred away from the guest, and can be further off. VASP's r²SCAN, at the same structures, differed from 21 energies of solution by a mean of 0.04 eV (1.5%). A search twice as hard found a site over 0.1 eV lower for 16 of 81 charges, and ended that much higher for 3. Real films have rarer and deeper sites, and other defects, than a few small cells do, and their density may differ.", "film_alone": {"atoms_in_a_cell": {"O": 70, "Si": 20, "Y": 20}, "density_g_per_cm3": 4.04, "r²SCAN_permittivity_at_Γ_as_a_median_of_three_cells": {"static": 10.99, "optical": 3.09}, "gap_at_Γ_eV": {"r²SCAN": 4.9, "r²SCAN+rVV10": 4.79, "PBEsol": 4.26, "HSE06": 6.02, "DD-PBE0": 7.46}}, "definitions": "An energy of solution is that of moving one atom from its own crystal (hcp Sc, relaxed in each semilocal method on a dense mesh), or from the vacuum, to the lowest site found in a cell. Any electrons go to or from the middle of that method's gap. A real contact sets another Fermi level, and each eV higher adds the charge × 1 eV, so a negative energy needn't mean that the metal dissolves. A charge is the whole cell's, and needn't be the guest's oxidation state. Its images are corrected by Kumagai and Oba's scheme. Charges from 0 to +3 were tried. A learned potential relaxed over 100 starts in a cell, in its voids and its bonds, and at each charge r²SCAN relaxed the lowest few and some others. In cell 1 r²SCAN also started from low sites found there for Ir and Mo. In cell 2 r²SCAN also started from low sites found there for Ru, Rh and Ti. The guest replaces no atom, so a slow reaction with the film could end lower. A charge has values only if r²SCAN leaves no loose electron, hole or spin in the film in at least half of the cells, though the film's own bonds may take up or give a pair of electrons. A level under 0 or over the gap lies in a band. Two of the film's atoms count as bonded up to 0.33 Å over their covalent radii's sum, unless both are Si, Ge, B or P and they share two or more N, O or C neighbours. A bond is listed as broken or made only if their distance also changes by over 0.5 Å, and a metal's contacts with metals, Si or Ge aren't listed.", "stablest_charge_at_mid-gap": {"r²SCAN": "+3", "r²SCAN+rVV10": "+3", "PBEsol": "+3", "HSE06": "+3", "DD-PBE0": "+3"}, "its_mean_energy_of_solution_eV": {"from_its_crystal": {"r²SCAN+rVV10": -5.79, "PBEsol": -5.16}, "from_the_free_atom": {"r²SCAN": -9.49, "r²SCAN+rVV10": -9.98, "PBEsol": -9.7, "HSE06": -9.75, "DD-PBE0": -10.13}}, "references'_moments_μB": {"the_free_atom": 1.0, "an_atom_of_its_crystal": {"r²SCAN": 0.7, "r²SCAN+rVV10": 0.7, "PBEsol": 0.0}}, "mean_charge_levels_over_the_valence_edge_eV": {"r²SCAN": {"+3/+1": 3.97, "+1/0": 4.45}, "r²SCAN+rVV10": {"+3/+1": 3.94, "+1/0": 4.44}, "PBEsol": {"+3/+1": 3.6, "+1/0": 3.9}, "HSE06": {"+3/+1": 4.82, "+1/0": 5.27}, "DD-PBE0": {"+3/+1": 5.67, "+1/0": 6.15}}, "methods_agree_on": {"the_stablest_charge": true, "the_sign_from_its_crystal": true, "the_sign_from_the_free_atom": true}, "by_charge": {"0": {"mean_from_its_crystal_eV": {"r²SCAN": -0.44, "r²SCAN+rVV10": -0.64, "PBEsol": -0.45}, "mean_from_the_free_atom_eV": {"r²SCAN": -4.45, "r²SCAN+rVV10": -4.84, "PBEsol": -4.99, "HSE06": -3.87, "DD-PBE0": -3.83}, "r²SCAN_lowest_sites": {"cell 1": {"from_its_crystal_eV": -0.51, "film's_bonds_changed": {"broken": {"Y–O": 8, "Si–O": 1}, "made": {"Y–O": 8}}, "neighbours_Å": "O 1.97, O 2.04, O 2.16, O 2.36", "guest's_Bader_charge_e": 1.66, "cell's_moment_μB": 1.0, "guest's_Hirshfeld_moment_μB": 0.6, "highest_filled_level": {"over_the_film's_valence_edge_eV": 3.97, "share_on_the_guest": 0.57}, "atoms_within_3.6_Å_of_the_guest_xyz": "O 1.86 -0.62 -0.08; O 0.18 0.93 1.80; O -2.07 0.58 -0.22; O 0.03 0.47 -2.31; Si 0.66 2.45 1.26; Si -2.99 0.66 1.09; Si 1.00 1.73 -2.73; O -2.62 -0.55 2.07; Y 2.44 -0.94 -2.16; O 0.03 -1.59 3.04; O 2.25 2.59 0.77; O 0.84 -2.32 -2.52; Y -2.46 1.11 -2.37"}, "cell 2": {"from_its_crystal_eV": -0.37, "film's_bonds_changed": {"broken": {"Y–O": 8, "Si–O": 2}, "made": {"Y–O": 9, "Si–O": 1}}, "neighbours_Å": "O 2.08, O 2.13, O 2.16, O 2.31, O 2.31, O 2.62, O 2.78", "guest's_Bader_charge_e": 1.77, "cell's_moment_μB": 1.0, "guest's_Hirshfeld_moment_μB": 0.52, "highest_filled_level": {"over_the_film's_valence_edge_eV": 4.31, "share_on_the_guest": 0.5}, "atoms_within_3.6_Å_of_the_guest_xyz": "O 0.86 0.81 1.72; O -1.58 -0.46 1.36; O 0.55 1.30 -1.64; O 1.31 -1.54 1.11; O -1.43 -1.07 -1.47; O 1.14 -1.43 -1.88; Si -0.25 -2.25 -1.52; O -1.17 2.52 -0.16; Si 0.24 2.76 -1.00; Si 1.79 -0.44 2.30; Y -0.71 -2.43 1.94; O -0.09 -3.31 -0.28; O 1.29 3.09 0.21; O -3.38 1.03 -0.39; Y -3.41 -1.11 -0.05"}}}, "+1": {"mean_from_its_crystal_eV": {"r²SCAN": -2.44, "r²SCAN+rVV10": -2.69, "PBEsol": -2.23}, "mean_from_the_free_atom_eV": {"r²SCAN": -6.45, "r²SCAN+rVV10": -6.88, "PBEsol": -6.76, "HSE06": -6.13, "DD-PBE0": -6.25}, "r²SCAN_lowest_sites": {"cell 1": {"from_its_crystal_eV": -2.42, "charge_correction_in_that_eV": 0.22, "film's_bonds_changed": {"broken": {"Y–O": 10, "Si–O": 1}, "made": {"Y–O": 6, "Si–O": 1}}, "neighbours_Å": "O 2.02, O 2.08, O 2.14, O 2.20, O 2.20", "guest's_Bader_charge_e": 1.74, "cell's_moment_μB": 0.0, "guest's_Hirshfeld_moment_μB": 0.42, "highest_filled_level": {"over_the_film's_valence_edge_eV": 3.67, "share_on_the_guest": 0.41}, "atoms_within_3.6_Å_of_the_guest_xyz": "O 1.96 0.34 -0.36; O -0.56 -0.75 1.86; O -0.19 0.58 -2.05; O -0.05 2.18 0.24; O 0.92 -2.00 -0.19; O -2.61 1.55 0.46; Si -1.57 2.68 -0.02; Y -1.36 -2.76 0.89; Y 2.12 2.55 -0.52; Si 0.61 -2.99 -1.45; Y 3.03 -1.37 0.71; Si -0.92 1.84 -2.73; Y 2.41 -0.46 -2.42; O 2.57 0.18 2.32; Y -2.51 0.45 2.40; O 0.76 -2.08 -2.78"}, "cell 2": {"from_its_crystal_eV": -2.46, "charge_correction_in_that_eV": 0.13, "film's_bonds_changed": {"broken": {"Y–O": 8, "Si–O": 2}, "made": {"Y–O": 11, "Si–O": 1}}, "neighbours_Å": "O 2.01, O 2.04, O 2.13, O 2.20, O 2.21, O 2.59, O 2.82", "guest's_Bader_charge_e": 2.12, "cell's_moment_μB": 0, "lowest_empty_level": {"over_the_film's_valence_edge_eV": 4.43, "share_on_the_guest": 0.62}, "atoms_within_3.6_Å_of_the_guest_xyz": "O 0.90 0.79 1.61; O -1.48 -0.54 1.30; O 0.67 1.20 -1.62; O 1.22 -1.53 1.00; O -1.22 -1.17 -1.43; O -1.07 2.35 -0.20; O 1.26 -1.59 -1.96; Si 1.79 -0.49 2.22; Si -0.13 -2.39 -1.64; Si 0.33 2.69 -1.05; Y -0.70 -2.52 2.00; O -0.04 -3.32 -0.31; O 1.36 3.05 0.17; O -3.29 0.92 -0.45; Y -3.36 -1.22 -0.08"}}}, "+3": {"mean_from_its_crystal_eV": {"r²SCAN+rVV10": -5.79, "PBEsol": -5.16}, "mean_from_the_free_atom_eV": {"r²SCAN": -9.49, "r²SCAN+rVV10": -9.98, "PBEsol": -9.7, "HSE06": -9.75, "DD-PBE0": -10.13}, "r²SCAN_lowest_sites": {"cell 1": {"from_its_crystal_eV": -5.0, "charge_correction_in_that_eV": 1.36, "film's_bonds_changed": {"broken": {"Y–O": 10, "Si–O": 1}, "made": {"Y–O": 5, "Si–O": 1}}, "neighbours_Å": "O 1.94, O 2.07, O 2.09, O 2.14, O 2.17", "guest's_Bader_charge_e": 2.09, "cell's_moment_μB": 0, "atoms_within_3.6_Å_of_the_guest_xyz": "O 1.87 0.30 -0.38; O -0.66 -0.88 1.76; O -0.52 0.44 -1.98; O -0.07 2.13 0.18; O 0.80 -2.00 -0.28; O -2.63 1.42 0.49; Si -1.62 2.60 0.01; Y 2.13 2.49 -0.62; O 2.46 0.12 2.26; Y 2.29 -0.63 -2.41; Y 2.98 -1.49 0.74; Si -1.17 1.74 -2.70; Si 0.48 -3.07 -1.47; Y -1.45 -3.03 1.00; Y -2.58 0.31 2.41"}, "cell 2": {"charge_correction_in_that_eV": 0.82, "film's_bonds_changed": {"broken": {"Y–O": 28, "Si–O": 1}, "made": {"Y–O": 23, "Si–O": 2}}, "neighbours_Å": "O 2.01, O 2.08, O 2.11, O 2.15, O 2.18, O 2.46", "guest's_Bader_charge_e": 2.14, "cell's_moment_μB": 0, "highest_filled_level": {"over_the_film's_valence_edge_eV": -0.7, "share_on_the_guest": 0.01}, "atoms_within_3.6_Å_of_the_guest_xyz": "O 0.00 1.91 -0.63; O 0.75 -1.23 1.50; O 1.57 -0.34 -1.36; O -1.82 0.38 1.08; O -1.27 -1.31 -1.19; O 0.25 1.56 1.88; Si 0.33 2.75 0.69; O 2.91 0.35 0.79; Si -1.33 0.90 2.57; Si 3.03 0.24 -0.81; O -2.06 1.32 -2.29; Si 0.87 -1.00 3.11; Y -3.38 0.92 -0.53; Si -2.52 -2.34 -0.91"}}}}, "charges_with_no_value": {"+2": "In r²SCAN an electron lies in the film, away from the guest, in most or all of the cells."}, "doubts": ["Some of these results are doubtful; see the notes after them."], "notes_on_the_results": {"doubts": ["At charge +1 in cell 1, in r²SCAN, r²SCAN+rVV10, PBEsol, HSE06 and DD-PBE0, an electron lies in the film, away from the guest.", "At charge +1 in cell 1, the state in r²SCAN, r²SCAN+rVV10, PBEsol, HSE06 and DD-PBE0 has a moment of about 0 μB, but the structure was found with 2.", "At charge +1 in cell 2, a site that was lower only by the film's own settling was passed over.", "At charge +3 in cell 2, a site that was lower only by the film's own settling was passed over."]}, "run_times": ["the guest's starting places, by geometry alone, 2 runs: 8 to 9 s each on 4 vCPUs (AMD EPYC 9755).", "relaxations with a learned potential, and not DFT, 16 runs (111 atoms): 5 to 32 s each on one shared H100.", "relaxations at each charge, in r²SCAN at the searches' cutoff, in our DFT code, 2 runs (111 atoms): 97 to 100 s each on one H100.", "relaxations at each charge, in r²SCAN at the searches' cutoff, in our DFT code, 7 runs (111 atoms): 74 to 1,369 s each on 4 vCPUs (AMD EPYC 9755).", "relaxations of the film with the guest taken out, in r²SCAN at the searches' cutoff, in our DFT code, 8 runs (110 atoms): 161 to 528 s each on 4 vCPUs (AMD EPYC 9755).", "single points in r²SCAN, with the search for lower states, in our DFT code, 8 runs (110 atoms): 85 to 281 s each on 8 vCPUs (AMD EPYC 9755).", "single points in r²SCAN, then r²SCAN+rVV10, then PBEsol, with the search for lower states, in our DFT code, 8 runs (110 to 111 atoms): 130 to 450 s each on 8 vCPUs (AMD EPYC 9755, Intel Xeon).", "single points in HSE06, then DD-PBE0, with the search for lower states, in our DFT code, 2 runs (110 atoms): 15 to 20 s each on one H200.", "single points in HSE06, then DD-PBE0, with the search for lower states, in our DFT code, 6 runs (111 atoms): 16 to 48 s each on one H100.", "the free atom in r²SCAN, in our DFT code (1 atoms): 70 s on 8 vCPUs (AMD EPYC).", "the free atom in r²SCAN+rVV10, in our DFT code (1 atoms): 98 s on 8 vCPUs (AMD EPYC).", "the free atom in PBEsol, in our DFT code (1 atoms): 54 s on 8 vCPUs (AMD EPYC).", "the free atom in HSE06, in our DFT code (1 atoms): 101 s on 8 vCPUs (AMD EPYC).", "the free atom in DD-PBE0, in our DFT code (1 atoms): 144 s on 8 vCPUs (AMD EPYC 9755).", "the guest's own crystal, relaxed in r²SCAN, in our DFT code (2 atoms): 36 s on 8 vCPUs (AMD EPYC).", "the guest's own crystal, relaxed in r²SCAN+rVV10, in our DFT code (2 atoms): 35 s on 8 vCPUs (AMD EPYC).", "the guest's own crystal, relaxed in PBEsol, in our DFT code (2 atoms): 18 s on 8 vCPUs (AMD EPYC)."]}